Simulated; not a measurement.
{"what": "The passage of one K atom through monolayer 1H-WSe₂ with a vacancy of one W and all its six Se neighbours.", "series": ["Metals through monolayer 1H-WSe₂ with a vacancy of one W and all its six Se neighbours (the metal changes)", "K through openings in monolayer 1H-WSe₂ (the opening changes)"], "method": "Plane-wave PAW DFT in our DFT code, with a smooth cutoff about 450 eV, Gaussian smearing of 0.01 eV, a dipole correction and a search for lower electronic states at each minimum and top. Structures, and every value that names no other method, are from r²SCAN+rVV10 on Γ alone, at its own lattice constant. The values of HSE06+rVV10, rev-vdW-DF2, RPBE are single points at those structures, and not their own minima or saddles. HSE06's rVV10 has our DFT code's own fitted damping. RPBE has no dispersion. Each value under energies includes the change that r²SCAN+rVV10 gave on a Γ-centred 3×3 k-mesh. The periodic cell is neutral, with one guest, and the sheet free-standing, with no substrate, metal film or field. Energies are static, with no zero-point or thermal terms, and with collinear spin and no spin–orbit coupling.", "search": "The learned potential PET-MAD-S 1.6 proposed the structures: it dropped the atom on up to ten spots of each face (or of one, where they're alike) and put it at 16 random places in the sheet, all within 3.9 Å of the defect's middle, and relaxed 5 ways through, of which 1 had its minima relaxed in DFT. The minima and tops given here were then relaxed in r²SCAN+rVV10, with every atom free and the cell fixed, the tops by a climbing elastic band. The atom was also dropped into the widest channel in r²SCAN+rVV10 itself. The path is the lowest over all those hops, which may be joined through copies by symmetry. Hops that looked far lower than the highest weren't climbed. No path was tried on which the atom stays behind in place of one of the sheet's, so a lower route may exist.", "lab_check": "The barriers are unchecked, as we found no measured one for a metal's passage through a known opening. Against related measurements, mostly on supported sheets or bulk crystals, r²SCAN+rVV10 missed two of our marks. Taking a top under the free atom's energy plus 0.3 eV as passable, it gave 4 of 5 reported outcomes (3 of them inferred with DFT's help), but not the only one that was blocked, Au at bilayer silica. For K on graphene it gave a binding 46% (0.46 eV) stronger, and a height just over 7% lower, than those on graphite, against marks of 25% and 7%. It met our marks on 6 bond lengths in graphene's holes (1.2% off on average; 4 are EXAFS fits of N-doped carbon powders) and on adatoms' sites and magnetism (5 of 6 right, but not Co's site).", "known_errors": "The search can miss a lower path or minimum. A second one, with other random starts and twice the effort, moved 5 of 58 random cases' barriers by over 0.1 eV: one down by 0.4 eV (53%), and four up by 8 to 14%. Another learned potential led DFT to a barrier over 0.1 eV lower in 2 of 27 (by 4 to 5%), and to such a deeper minimum in 1 of 28 (by 7% of its binding). Cells about twice as large moved 10 barriers by 0.05 eV on average (1.5% of their mean, but 45% of the smallest), and their binding energies by up to 7%, though the cases that depend most on the k-mesh weren't among them. In 4 cases VASP, on the same structures, differed by up to 0.02 eV in the barrier (at most 8%) and up to 0.13 eV in the binding energy (29% of that one).", "definitions": "A minimum counts if the guest has pulled none of the sheet's atoms from its place and lies within 4.7 Å of the defect's axis, or else only where no other was found. A landing is the lowest such one that an atom dropped from that side relaxed into, which can lie within the sheet, or at which the proposed paths stopped at over 2.2 Å from the middle on that side, if the way from there has the same top. A barrier is the path's top over that landing, so it leaves out the energy to get away again afterwards. The binding energy is the free atom's and the empty sheet's, less that of the deepest minimum that counts, which needn't lie on the path. A height is over the sheet's middle plane, as that lies about the atom. The solid metal is bcc K.", "empty_sheet": {"cell": "W26Se48", "unstrained_lattice_constant_A": 3.299, "faces_are_alike": true, "widest_straight_channel_radius_to_the_nuclei_A": 3.27, "cell_moment_muB": {"r²SCAN+rVV10": 0.0, "HSE06+rVV10": 0.0, "rev-vdW-DF2": 0.0, "RPBE": 0.0}, "highest_filled_and_lowest_empty_level_from_the_upper_vacuum_eV": {"r²SCAN+rVV10": [-5.24, -4.92], "HSE06+rVV10": [-5.53, -4.79]}, "about": "This is the lowest form that was found from starts near the plain cut. One whose atoms have hopped to other sites could be lower.", "largest_move_as_the_opening_relaxed_A": 0.46}, "free_atom_moment_muB": {"r²SCAN+rVV10": 1.0, "HSE06+rVV10": 1.0, "rev-vdW-DF2": 1.0, "RPBE": 1.0}, "outcome": "In r²SCAN+rVV10 the opening holds the atom 2.3 eV more tightly than the perfect sheet does, so getting away costs more than passing.", "energies": {"barrier_from_above_eV": {"r²SCAN+rVV10": 0.86, "HSE06+rVV10": 0.75, "rev-vdW-DF2": 0.75, "RPBE": 0.93}, "binding_energy_eV": {"r²SCAN+rVV10": 3.52, "HSE06+rVV10": 3.47, "rev-vdW-DF2": 3.25, "RPBE": 2.86}, "top_over_the_free_atom_eV": {"r²SCAN+rVV10": -2.66, "HSE06+rVV10": -2.72, "rev-vdW-DF2": -2.5, "RPBE": -1.93}, "deepest_minimum_over_the_solid_metal_eV": {"r²SCAN+rVV10": -2.6}, "top_over_the_solid_metal_eV": {"r²SCAN+rVV10": -1.74}, "deepest_minimum_over_an_adatom_on_the_perfect_sheet_eV": {"r²SCAN+rVV10": -2.3, "HSE06+rVV10": -2.33, "rev-vdW-DF2": -2.35, "RPBE": -2.4}, "top_over_an_adatom_on_the_perfect_sheet_eV": {"r²SCAN+rVV10": -1.44, "HSE06+rVV10": -1.57, "rev-vdW-DF2": -1.6, "RPBE": -1.47}}, "agreement": {"barrier_from_above": "The 4 functionals span 0.18 eV (21% of r²SCAN+rVV10's value), and agree on the sign.", "binding_energy": "The 4 functionals span 0.66 eV (19% of r²SCAN+rVV10's value), and agree on the sign.", "top_over_the_free_atom": "The 4 functionals span 0.79 eV (30% of r²SCAN+rVV10's value), and agree on the sign."}, "rates": {"about": "log₁₀ of the passages a second of an atom at the upper landing, by Arrhenius's law with an assumed, and not calculated, attempt frequency of 10¹³ per second. It leaves out getting away on the far side, and the atom's leaving by easier ways.", "at_100_C": {"r²SCAN+rVV10": 1.4, "HSE06+rVV10": 2.9, "rev-vdW-DF2": 2.9, "RPBE": 0.4, "spread_in_decades": 2.4}, "at_400_C": {"r²SCAN+rVV10": 6.6, "HSE06+rVV10": 7.4, "rev-vdW-DF2": 7.4, "RPBE": 6.0, "spread_in_decades": 1.3}}, "landing_from_above": {"height_A": 2.35, "nearest_neighbours_A": {"Se": [3.37, 3.42, 3.42], "W": [3.99, 3.99, 4.0, 4.0]}, "guest_hirshfeld_moment_muB": 0.0, "guest_bader_charge_e": 0.85, "largest_move_of_a_sheet_atom_A": 0.08, "cell_moment_muB": {"r²SCAN+rVV10": 1.0, "HSE06+rVV10": 1.0, "rev-vdW-DF2": 1.0, "RPBE": 1.0}, "highest_filled_and_lowest_empty_level_from_the_upper_vacuum_eV": {"r²SCAN+rVV10": [-4.92, -4.73], "HSE06+rVV10": [-5.18, -4.54]}}, "top_of_the_path": {"height_A": -0.0, "nearest_neighbours_A": {"W": [3.28, 3.28, 3.3, 3.3, 3.37, 3.37]}, "guest_hirshfeld_moment_muB": 0.01, "guest_bader_charge_e": 0.71, "largest_move_of_a_sheet_atom_A": 0.08, "cell_moment_muB": {"r²SCAN+rVV10": 1.0, "HSE06+rVV10": 1.0, "rev-vdW-DF2": 1.0, "RPBE": 1.0}, "highest_filled_and_lowest_empty_level_from_the_upper_vacuum_eV": {"r²SCAN+rVV10": [-5.26, -5.05], "HSE06+rVV10": [-5.52, -4.83]}, "energy_of_bending_the_sheet_alone_eV": 0.11}, "path": {"about": "From above to below, in r²SCAN+rVV10, without the finer mesh. Energies count from the landing from above, and the images' include the smearing's entropy.", "steps": [{"minimum_eV": 0.0, "height_A": 2.35, "nearest_neighbours_A": {"Se": [3.37, 3.42, 3.42], "W": [3.99, 3.99, 4.0, 4.0]}}, {"hop": "climbed", "top_eV": 0.87, "images_height_A": [2.35, 1.59, 0.76, -0.0, -0.6, -1.17, -1.84, -2.35], "images_eV": [0.0, 0.25, 0.73, 0.87, 0.79, 0.52, 0.12, 0.0], "images_cell_moment_muB": [1.0, 1.0, 1.0, 1.0, 1.0, 1.0, 1.0, 1.0]}, {"minimum_eV": 0.0, "height_A": -2.35, "nearest_neighbours_A": {"Se": [3.37, 3.42, 3.42], "W": [3.99, 3.99, 4.0, 4.0]}}], "crosses_this_far_from_the_axis_A": 0.0}, "structures": {"about": "Cartesian positions in Å, from r²SCAN+rVV10, of the guest and of 24 of the sheet's atoms about its way.", "cell": [[14.846, 8.572, 0.0], [-14.846, 8.572, 0.0], [0.0, 0.0, 17.0]], "empty": ["W 3.24 -0.38 0.00", "Se 4.90 -1.01 1.70", "Se 4.90 -1.01 -1.70", "Se -2.94 1.70 1.58", "Se -2.94 1.70 -1.58", "W -1.34 2.98 0.00", "Se -1.60 4.74 1.70", "Se -1.60 4.74 -1.70", "W 1.35 2.98 0.00", "Se 2.91 1.67 1.58", "Se 2.91 1.67 -1.58", "Se 1.60 4.74 1.71", "Se 1.60 4.74 -1.71", "W -1.91 -2.66 0.00", "Se 0.01 -3.35 1.58", "Se 0.01 -3.35 -1.58", "W 1.95 -2.62 0.00", "Se 3.32 -3.74 1.70", "Se 3.32 -3.74 -1.70", "Se -3.31 -3.75 1.71", "Se -3.31 -3.75 -1.71", "Se -4.90 -0.99 1.70", "Se -4.90 -0.99 -1.70", "W -3.25 -0.33 0.00"], "landing_from_above": ["K -0.02 0.01 2.35", "W 3.24 -0.33 -0.03", "Se 4.89 -1.00 1.68", "Se 4.91 -0.99 -1.72", "Se -2.87 1.66 1.61", "Se -2.88 1.66 -1.59", "W -1.30 2.99 0.00", "Se -1.58 4.75 1.70", "Se -1.57 4.75 -1.70", "W 1.29 2.98 0.01", "Se 2.88 1.66 1.59", "Se 2.90 1.69 -1.59", "Se 1.58 4.75 1.70", "Se 1.57 4.75 -1.70", "W -1.94 -2.60 0.01", "Se 0.00 -3.32 1.59", "Se -0.01 -3.36 -1.59", "W 1.91 -2.64 -0.03", "Se 3.31 -3.74 1.68", "Se 3.31 -3.76 -1.72", "Se -3.32 -3.74 1.70", "Se -3.33 -3.73 -1.70", "Se -4.90 -1.01 1.70", "Se -4.90 -1.01 -1.70", "W -3.23 -0.37 0.00"], "top_of_the_path": ["K -0.04 0.02 0.00", "W 3.31 -0.34 0.00", "Se 4.93 -1.01 1.72", "Se 4.93 -1.01 -1.72", "Se -2.88 1.66 1.59", "Se -2.88 1.66 -1.59", "W -1.32 3.04 0.00", "Se -1.58 4.78 1.71", "Se -1.58 4.78 -1.71", "W 1.31 3.04 0.00", "Se 2.89 1.68 1.59", "Se 2.89 1.68 -1.59", "Se 1.57 4.78 1.71", "Se 1.57 4.78 -1.71", "W -1.98 -2.65 0.00", "Se -0.01 -3.34 1.59", "Se -0.01 -3.34 -1.59", "W 1.95 -2.70 0.00", "Se 3.34 -3.77 1.72", "Se 3.34 -3.77 -1.72", "Se -3.35 -3.75 1.71", "Se -3.35 -3.75 -1.71", "Se -4.93 -1.03 1.71", "Se -4.93 -1.03 -1.71", "W -3.29 -0.38 0.00"]}, "run_times": ["relaxation with r²SCAN+rVV10 in our DFT code (3 atoms): 8 s on 8 vCPUs (AMD EPYC).", "starting structures, relaxed by the learned potential PET-MAD-S 1.6 (74 atoms): 56 s on 4 vCPUs (AMD EPYC).", "r²SCAN+rVV10 relaxations in our DFT code, with searches for lower electronic states, 21 runs (74 to 75 atoms): 330 to 1,868 s each on 16 vCPUs (AMD EPYC, Intel Xeon).", "a search for resting places and paths, by the learned potential PET-MAD-S 1.6 (75 atoms): 774 s on 8 vCPUs (AMD EPYC).", "r²SCAN+rVV10 climbing elastic band in our DFT code, with a search for lower electronic states at its top (75 atoms): 1,172 s on 16 vCPUs (AMD EPYC).", "single points in our DFT code, with searches for lower electronic states, by r²SCAN+rVV10, rev-vdW-DF2, RPBE, 4 runs (1 to 75 atoms): 61 to 1,973 s each on 16 vCPUs (AMD EPYC, Intel Xeon).", "HSE06+rVV10 single point in our DFT code, started from r²SCAN+rVV10's, with searches for lower electronic states, 2 runs (75 atoms): 76 to 158 s each on one H100.", "single points in our DFT code, with searches for lower electronic states, by r²SCAN+rVV10 (74 atoms): 1,237 s on 16 vCPUs (AMD EPYC 9755).", "HSE06+rVV10 single point in our DFT code, started from r²SCAN+rVV10's, with searches for lower electronic states, 2 runs (1 to 74 atoms): 13 to 120 s each on one H200.", "r²SCAN+rVV10 relaxation of the solid metal in our DFT code (1 atoms): 17 s on 8 vCPUs (AMD EPYC)."]}